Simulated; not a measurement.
{"formula": "Eu4OI6", "space_group": "P6_3mc", "property": "band gap and magnetic moments under pressure", "method": {"name": "r²SCAN+rVV10, from cells of slightly less and more volume with the shape and atoms relaxed, at 0 K", "program": "dft", "known_error": "In our tests of r²SCAN on nine mostly stiff crystals without moments, the gap's dE/d ln V was on average 1.0 eV from the measured one and its dE/dP 7 meV per GPa, though a soft crystal's error per GPa can be many times that, and those tests say nothing of a magnet's slopes."}, "notes": ["The slopes leave out spin–orbit coupling, which can change them.", "The remaining notes are on the crystal's structure and ground state.", "r²SCAN can make the volume of a compound of divalent Eu 5% too small.", "r²SCAN puts europium's filled 4f states too high, so the real gap may be much wider than r²SCAN's.", "With spin–orbit coupling a gap in r²SCAN+rVV10 is usually too narrow, so it needn't be nearer the real one than the gap without.", "r²SCAN+rVV10 can choose the wrong magnetic order, or give one to a crystal that really has none."], "caution": "The crystal's structure or ground state is in some doubt; see the notes after the results.", "values": {"gap_slope_with_pressure_meV_per_GPa": -57.7, "gap_slope_with_log_volume_eV": 1.78, "least_direct_gap_slope_with_log_volume_eV": 1.75, "log_moment_slope_with_log_volume": 0.0, "hydrostatic_bulk_modulus_GPa": 30.8}, "structure": {"cell": {"a": 10.336, "c": 7.951}, "sites": [["Eu", "2b", "1/3", "2/3", 0], ["Eu", "6c", 0.2062, 0.7938, 0.3893], ["O", "2b", "1/3", "2/3", 0.2961], ["I", "6c", 0.1343, 0.8657, 0.0115], ["I", "6c", 0.465, 0.535, 0.6956]], "relaxed_in": "r²SCAN+rVV10", "starting_structure": "a measured one from the Crystallography Open Database"}, "ground_state": {"method": "r²SCAN+rVV10", "program": "dft", "energy_above_hull_meV_per_atom": 0, "band_gap_eV": 1.24, "band_gap_with_spin_orbit_eV": 0.99, "magnetic_order": "ferromagnetic"}, "notes_on_the_results": {"notes": ["With 2% less and more volume (steps of 0.02 in ln V), and the shape and atoms relaxed, in the same magnetic order, the pressure changes by +0.65 and −0.58 GPa, which is a bulk modulus of 30.8 GPa. Each 1% of volume changes a by 0.32% and c by 0.36%.", "The r²SCAN+rVV10 gap changes by −35 meV when squeezed and by +36 meV when stretched, so dE/d ln V is 1.78 eV and dE/dP is −57.7 meV per GPa.", "The least direct gap changes by −35 meV when squeezed and by +35 meV when stretched, so its dE/d ln V is 1.75 eV and its dE/dP is −56.9 meV per GPa.", "The integral of the spin density's size, which is 2.60 μB per atom, changes by −0.01% when squeezed and by +0.01% when stretched, so d ln m/d ln V is 0.00. The net moment doesn't change.", "The remaining notes are on the crystal's structure and ground state.", "The ground state's band edges weren't searched for again with spin–orbit coupling, so its gap with that may be too wide."]}, "run_times": {"this_property": ["r²SCAN+rVV10 relaxation in a fixed cell, 5 runs (22 atoms, 80 k-points, spin-polarised): from 59 s (1 step) to 2.2 min (4 steps) on 16 vCPUs (AMD EPYC), summing to 6.8 min.", "r²SCAN+rVV10 single point with band energies, 3 runs (22 atoms, 80 k-points, bands at 22 k-points, spin-polarised): 76 to 92 s each on 16 vCPUs (AMD EPYC), summing to 4.2 min.", "Together these used 2.9 vCPU-hours."]}}